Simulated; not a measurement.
{"formula": "AgMg2GaS4", "space_group": "I-42m", "property": "surface energy and band edges", "of": {"face": "(1 0 1)", "termination": "half a plane of Ag, with S at 0.75 Å beneath it as cut"}, "method": {"name": "r²SCAN on a slab, with HSE06 for the band edges that are marked so", "program": "dft", "known_error": "In our tests on ten faces, ionisation energies were on average 0.4 eV off in HSE06 and 0.8 in r²SCAN, and up to 1.1 and 1.7 too low (MgO), and seven faces' affinities 0.3 and 0.4 eV off on average, and up to 0.9 and 1.2; the surface energy is untested."}, "notes": ["The band edges are the crystal's own, and leave out the face's states in the gap.", "The cut leaves half of one plane on each side, and a face that ends in a whole plane can have very different values.", "The cut breaks 5.7 Ag–S (2.57 Å) and 5.7 Mg–S (2.45 Å) bonds per nm², for the two new faces together.", "The slab is bare and stoichiometric. A learned potential (PET-OMat) chose its cut and starting positions, from which r²SCAN relaxed it, with its middle held. A reconstruction may have been missed.", "The remaining notes are on the crystal's structure and ground state.", "r²SCAN puts Cu's and Ag's filled d levels too high, so such a compound's gap is typically 0.6 to 1.1 eV too narrow, and can close."], "values": {"surface_energy_J_per_m2": 0.66, "ionisation_energy_eV": 6.14, "electron_affinity_eV": 3.52, "ionisation_energy_hse06_eV": 6.64, "electron_affinity_hse06_eV": 3.37, "gap_at_face_eV": 2.27, "filled_surface_states_above_valence_top_eV": 0.35, "tensile_surface_stress_averaged_over_directions_N_per_m": -0.2, "outer_atoms_move_out_from_slab_middle_A": {"Ag": -0.89}}, "structure": {"cell": {"a": 5.737, "c": 10.749}, "sites": [["Ag", "2a", 0, 0, 0], ["Mg", "4d", 0, 0.5, 0.25], ["Ga", "2b", 0, 0, 0.5], ["S", "8i", 0.2285, 0.2285, 0.3763]], "relaxed_in": "r²SCAN", "starting_structure": "a calculated one from the Alexandria database", "slab": {"atoms": 64, "thickness_A": 20.2, "surface_cell": {"a": 5.74, "b": 12.18, "gamma": 90.0}}}, "ground_state": {"method": "r²SCAN", "program": "dft", "energy_above_hull_meV_per_atom": 12, "magnetic_order": "none"}, "run_times": {"this_property": ["The learned potential PET-OMat, first guess at the structure, which DFT may not use (8 atoms): 7 s on 4 vCPUs (AMD EPYC).", "The learned potential PET-OMat, screening and relaxations of candidate slabs, 3 runs (at most 128 atoms): from 57 s (1 face) to 4.8 min (13 faces) on 16 vCPUs, summing to 6.9 min.", "r²SCAN single point, 5 runs (cell with vacuum): from 16 s (40 atoms, 9 k-points) to 49 s (32 atoms, 100 k-points) on 16 vCPUs (AMD EPYC), summing to 2.5 min.", "r²SCAN single point, 11 runs: from 9 s (8 atoms, 80 k-points) to 70 s (8 atoms, 1,300 k-points) on 4 vCPUs, summing to 5.6 min.", "r²SCAN relaxation in a fixed cell (24 atoms, 9 k-points, cell with vacuum, 5 steps): 38 s on 4 vCPUs (Intel Xeon 6975P-C).", "r²SCAN relaxation in a fixed cell, 5 runs (cell with vacuum): from 12 s (24 atoms, 9 k-points, 6 steps) to 45 s (64 atoms, 6 k-points, 5 steps) on 16 vCPUs (AMD EPYC), summing to 2.1 min.", "r²SCAN single point with band energies, 3 runs (cell with vacuum): from 35 s (32 atoms, 16 k-points, bands at 28 k-points) to 91 s (64 atoms, 8 k-points, bands at 18 k-points) on 16 vCPUs (AMD EPYC), summing to 3.0 min.", "r²SCAN single point with band energies (8 atoms, 75 k-points, bands at 1 k-point): 6 s on 4 vCPUs (AMD EPYC).", "HSE06 single point with band energies (8 atoms, 75 k-points, bands at 1 k-point): 18 s on 16 vCPUs (AMD EPYC).", "HSE06 single point, 3 runs (cell with vacuum): from 1.8 min (24 atoms, 4 k-points) to 12 min (48 atoms, 3 k-points) on 16 vCPUs (AMD EPYC), summing to 17 min.", "Together these used 8.8 vCPU-hours.", "These runs were for 4 cuts of its faces together."]}}